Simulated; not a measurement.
{"material": "amorphous SiO₂/largely crystalline HfO₂ with an oxide layer of 50% Tm and 50% Y", "family": "dipole layers between amorphous silica and largely crystalline hafnia", "design": {"dopant": "Y", "codopant": "Tm", "share": 50}, "added_cations_1e14_per_cm2": {"Tm": 3.63, "Y": 3.63}, "method": "Learned potentials made this structure. NEP89 quenched the two films, and PET-MAD relaxed them, and then, with every mass set to 25 u, melted the middle of the stack at 5000 K, held it at 3200 K for 4.5 ps, cooled it to 1400 K in 9 ps and then to 100 K, and relaxed it. r²SCAN in our DFT code at 500 eV (PAW, Γ point, dipole correction) then relaxed it for up to 12 steps, towards 0.12 eV/Å. Atoms tagged 0 stayed where the potentials put them, and those tagged 2 moved as one body. The undoped stacks' and crystalline oxides' values were calculated beforehand in our DFT code, with the same PAW files. A threshold shift is the vacuum step of a blank, which is the same stack with a layer of HfO₂, less this stack's. The learned potential is poor for open 4f shells, so it melted Lu in place of Tm, and only the DFT relaxation tells the two apart. There Tm is trivalent, with its 4f electrons held in the core, so their levels are left out of the gap.", "check_against_measurements": "This method missed its check: for six elements, differences between mean shifts were 0.32 V off, where 0.25 was allowed and predicting no change gives 0.44. That supports a large change's direction, and not its size. The other quantities are unchecked. No measured shift was compared for Tm. Measured with Y alone, in other stacks: −0.14 V for 0.1 nm of its oxide, and −0.22 V for 0.7 nm (Zheng et al., IEEE Transactions on Electron Devices, 2022).", "limits": "There is no silicon channel, gate metal or fixed charge, and the layer was put at the interface by hand. The potentials have no explicit long-range electrostatics. PET-MAD's energies favour large dipoles more than r²SCAN's do, so it probably exaggerates differences between layers. The slab's free faces can set its gap. The melt's height is fixed by an assumed volume for each oxide, which the added thickness mostly repeats.", "note": "This is one small glass. Its step scatters from glass to glass by 0.6 to 1.2 V, depending on the layer, so only the mean of many is a prediction. A state's shares are as our DFT code divides it among the atoms, and another division would give other shares.", "caution": "Some of these results are doubtful; see the notes after them.", "zero_of_the_shifts": "The blank only adds HfO₂ to HfO₂, which should shift nothing, yet its vacuum step lies 0.26 ± 0.05 V from that of the stack with no layer, for an unknown cause. So the zero of these shifts is unsure by about that much, and those from the blank were mostly more negative than the measured ones.", "threshold_shift_of_all_cells_V": {"mean": -0.305, "standard_error": 0.077, "cells": 127, "mean_from_the_stack_with_no_layer": -0.043}, "r2SCAN": {"vacuum_step_hafnia_less_silica_eV": -1.259, "slab_gap_eV": 3.956, "highest_filled_state_shares": {"O": 0.95, "Si": 0.0, "Hf": 0.05, "Y": 0.0, "Tm": 0.0}, "lowest_empty_state_shares": {"O": 0.51, "Si": 0.01, "Hf": 0.43, "Y": 0.02, "Tm": 0.03}, "threshold_shift_V": -0.385, "largest_force_left_eV_per_angstrom": 0.113, "dopants": {"Tm": {"effective_coordination_number": 5.56, "oxygen_bond_angstrom": 2.233, "share_of_its_oxygens_on_Si": 0.42, "share_of_its_oxygens_on_Hf": 0.58}, "Y": {"effective_coordination_number": 5.44, "oxygen_bond_angstrom": 2.284, "share_of_its_oxygens_on_Si": 0.48, "share_of_its_oxygens_on_Hf": 0.52}}, "Si_O_Si_bridges": 41, "oxygens_on_one_Si": 14, "O_O_bonds": 0}, "structure_from_the_learned_potentials": {"cell_angstrom": [10.5, 10.5, 29.0], "elements": "O Si Si O O Si Si O O Si O O Si O O O O O Si O O O O O O O O O Si O O Si O O O Si Si O O O Si O O O Si O O Si O O Si Si Si O Si O O O O Si O O Si Si Si O Si Si O O O O O O Hf O Hf Hf O O O O Hf Hf O Hf O O O O O O Hf Hf O O Hf Hf O O Hf O O Hf Hf O O O O Hf Hf O O Hf O O Hf O O O O O Hf O O Hf O Hf O Hf O O O O Hf O O O Hf O O O O Hf Y O O O Tm O O Y Tm O O Tm O Tm O O Y Y O O", "tags": "01110100000101101000111101010101000000001111011110100011100101011101100111221122212122111222121122112212222111121121112212121211122222121122112111111111111111111111", "positions_angstrom": [[0.079, 10.281, 7.695], [8.714, 0.555, 14.846], [7.247, 5.569, 10.88], [1.372, 4.36, 12.466], [1.404, 2.57, 7.492], [7.033, 2.934, 9.187], [5.028, 10.358, 7.06], [2.867, 2.865, 5.381], [10.083, 4.404, 7.715], [9.795, 4.608, 6.104], [2.537, 8.238, 8.464], [5.77, 1.957, 9.566], [1.362, 2.436, 5.87], [8.675, 8.437, 11.687], [4.241, 0.626, 11.083], [9.0, 10.304, 5.536], [7.068, 7.119, 10.256], [5.268, 10.115, 8.639], [1.043, 3.939, 8.291], [8.203, 4.44, 5.752], [8.494, 9.269, 9.261], [5.892, 5.084, 11.585], [9.98, 2.831, 11.822], [0.403, 9.056, 10.172], [4.459, 1.349, 6.756], [9.546, 0.243, 11.921], [0.972, 0.906, 5.48], [3.641, 5.679, 12.378], [0.024, 10.211, 6.058], [7.969, 2.167, 10.357], [4.045, 9.175, 6.527], [3.496, 1.856, 11.847], [6.815, 3.069, 7.536], [0.403, 8.743, 5.537], [2.076, 5.134, 7.897], [9.358, 0.05, 8.748], [3.682, 5.298, 8.118], [0.218, 3.483, 5.343], [10.279, 6.094, 5.654], [7.656, 1.917, 5.417], [4.361, 4.888, 11.186], [4.239, 7.095, 15.822], [8.265, 5.6, 12.148], [1.897, 1.864, 11.515], [0.621, 7.326, 6.277], [4.056, 5.384, 9.687], [7.858, 0.723, 16.274], [5.474, 0.414, 10.034], [6.505, 9.842, 10.794], [2.228, 7.192, 6.066], [10.161, 9.252, 11.627], [4.264, 2.882, 6.227], [7.805, 0.562, 6.281], [8.265, 0.832, 7.826], [9.311, 1.594, 11.028], [4.0, 3.313, 11.315], [7.344, 4.493, 9.632], [6.435, 10.212, 6.277], [4.238, 3.925, 7.485], [4.601, 8.15, 14.621], [4.31, 6.599, 7.365], [1.316, 6.732, 10.347], [3.308, 7.849, 7.075], [1.023, 3.244, 11.399], [1.11, 7.822, 9.201], [10.085, 1.123, 9.696], [7.058, 3.302, 5.965], [7.575, 8.652, 10.439], [0.504, 8.674, 12.873], [5.545, 3.432, 5.348], [0.199, 7.421, 7.861], [10.32, 0.445, 15.185], [2.349, 0.508, 15.702], [5.172, 9.607, 15.32], [4.176, 3.832, 22.131], [0.294, 3.835, 23.606], [5.152, 9.046, 19.442], [5.531, 5.746, 19.556], [5.591, 5.587, 21.648], [3.062, 5.582, 21.843], [2.736, 0.33, 23.654], [6.433, 10.204, 18.245], [6.84, 2.081, 23.232], [0.534, 5.689, 19.465], [8.313, 5.582, 21.843], [6.84, 9.08, 23.232], [1.025, 3.72, 9.868], [2.577, 3.124, 15.972], [3.931, 8.82, 17.949], [7.985, 7.33, 23.655], [5.545, 3.835, 23.603], [5.589, 2.085, 21.646], [0.463, 5.761, 15.854], [1.591, 9.079, 23.233], [7.668, 4.246, 15.718], [9.652, 3.826, 19.81], [1.59, 5.581, 23.234], [4.177, 7.332, 22.133], [1.881, 5.797, 14.525], [8.706, 9.083, 17.734], [1.59, 2.081, 23.232], [0.295, 0.334, 23.605], [4.451, 0.382, 20.018], [9.428, 3.832, 22.131], [9.427, 7.333, 22.132], [0.294, 7.336, 23.608], [0.34, 2.086, 21.648], [7.248, 7.362, 16.409], [7.342, 2.218, 18.8], [6.925, 9.304, 16.311], [8.334, 7.175, 18.321], [3.063, 9.081, 21.843], [1.797, 1.972, 18.138], [2.872, 7.204, 17.565], [7.986, 0.33, 23.654], [9.635, 0.6, 19.946], [8.442, 0.515, 18.36], [4.6, 3.804, 19.894], [2.735, 7.328, 23.656], [3.062, 2.083, 21.842], [6.643, 7.568, 19.327], [8.312, 9.082, 21.843], [3.009, 3.736, 18.081], [2.736, 3.831, 23.657], [9.712, 5.725, 17.681], [9.426, 0.332, 22.13], [9.824, 1.949, 17.701], [5.482, 1.998, 19.42], [8.362, 1.793, 13.916], [4.176, 0.332, 22.131], [5.544, 0.336, 23.604], [0.341, 5.586, 21.649], [8.312, 2.083, 21.842], [5.544, 7.335, 23.607], [0.959, 1.917, 16.263], [0.341, 9.085, 21.647], [4.291, 5.51, 17.918], [4.566, 2.347, 17.693], [6.841, 5.581, 23.233], [5.591, 9.085, 21.649], [4.295, 7.252, 20.058], [7.05, 5.263, 18.293], [7.986, 3.831, 23.656], [0.394, 2.283, 19.585], [1.763, 6.689, 12.462], [1.74, 5.227, 17.447], [1.762, 3.939, 19.702], [1.761, 7.139, 19.205], [3.133, 4.17, 14.016], [3.211, 8.453, 13.816], [5.935, 7.479, 13.925], [8.856, 3.941, 13.952], [8.039, 7.424, 13.623], [4.894, 3.862, 15.076], [1.316, 7.738, 16.309], [1.472, 9.304, 14.853], [9.48, 7.03, 19.949], [8.516, 3.811, 17.599], [9.485, 6.202, 14.559], [3.661, 1.912, 13.445], [4.282, 1.613, 15.565], [5.857, 5.467, 16.112], [8.157, 9.487, 14.57], [10.444, 3.675, 15.58]]}, "structure_after_r2SCAN": {"cell_angstrom": [10.5, 10.5, 29.0], "elements": "O Si Si O O Si Si O O Si O O Si O O O O O Si O O O O O O O O O Si O O Si O O O Si Si O O O Si O O O Si O O Si O O Si Si Si O Si O O O O Si O O Si Si Si O Si Si O O O O O O Hf O Hf Hf O O O O Hf Hf O Hf O O O O O O Hf Hf O O Hf Hf O O Hf O O Hf Hf O O O O Hf Hf O O Hf O O Hf O O O O O Hf O O Hf O Hf O Hf O O O O Hf O O O Hf O O O O Hf Y O O O Tm O O Y Tm O O Tm O Tm O O Y Y O O", "tags": "01110100000101101000111101010101000000001111011110100011100101011101100111221122212122111222121122112212222111121121112212121211122222121122112111111111111111111111", "positions_angstrom": [[0.079, 10.281, 7.695], [8.752, 0.709, 14.548], [7.172, 5.627, 10.847], [1.271, 4.319, 12.526], [1.404, 2.57, 7.492], [6.974, 2.97, 9.182], [5.028, 10.358, 7.06], [2.867, 2.865, 5.381], [10.083, 4.404, 7.715], [9.795, 4.608, 6.104], [2.537, 8.238, 8.464], [5.714, 1.988, 9.55], [1.362, 2.436, 5.87], [8.678, 8.448, 11.633], [4.198, 0.641, 11.024], [9.0, 10.304, 5.536], [6.988, 7.172, 10.232], [5.268, 10.115, 8.639], [1.043, 3.939, 8.291], [8.203, 4.44, 5.752], [8.457, 9.281, 9.234], [5.844, 5.133, 11.604], [9.96, 2.873, 11.703], [0.369, 9.119, 10.089], [4.459, 1.349, 6.756], [9.501, 0.271, 11.857], [0.972, 0.906, 5.48], [3.521, 5.773, 12.266], [0.024, 10.211, 6.058], [7.914, 2.211, 10.334], [4.045, 9.175, 6.527], [3.479, 1.861, 11.807], [6.815, 3.069, 7.536], [0.403, 8.743, 5.537], [2.076, 5.134, 7.897], [9.358, 0.05, 8.748], [3.682, 5.298, 8.118], [0.218, 3.483, 5.343], [10.279, 6.094, 5.654], [7.656, 1.917, 5.417], [4.32, 4.955, 11.169], [4.373, 7.332, 15.706], [8.244, 5.647, 12.06], [1.875, 1.867, 11.499], [0.621, 7.326, 6.277], [4.085, 5.396, 9.659], [7.885, 0.878, 15.975], [5.459, 0.437, 10.017], [6.504, 9.901, 10.797], [2.228, 7.192, 6.066], [10.138, 9.291, 11.551], [4.264, 2.882, 6.227], [7.805, 0.562, 6.281], [8.265, 0.832, 7.826], [9.25, 1.622, 10.982], [3.938, 3.378, 11.38], [7.244, 4.536, 9.61], [6.435, 10.212, 6.277], [4.238, 3.925, 7.485], [4.637, 8.322, 14.431], [4.31, 6.599, 7.365], [1.251, 6.782, 10.37], [3.308, 7.849, 7.075], [1.018, 3.248, 11.377], [1.099, 7.843, 9.194], [10.053, 1.174, 9.66], [7.058, 3.302, 5.965], [7.544, 8.685, 10.426], [0.524, 8.775, 12.776], [5.545, 3.432, 5.348], [0.199, 7.421, 7.861], [10.352, 0.619, 14.912], [2.366, 0.597, 15.598], [5.228, 9.795, 15.09], [4.181, 3.993, 21.825], [0.299, 3.996, 23.3], [5.145, 9.233, 19.125], [5.57, 5.907, 19.233], [5.597, 5.748, 21.343], [3.067, 5.743, 21.537], [2.741, 0.492, 23.348], [6.432, 10.4, 17.943], [6.845, 2.242, 22.926], [0.561, 5.825, 19.192], [8.318, 5.743, 21.538], [6.846, 9.241, 22.926], [1.087, 3.76, 9.868], [2.612, 3.23, 15.793], [3.849, 9.069, 17.71], [7.99, 7.491, 23.35], [5.55, 3.996, 23.298], [5.594, 2.246, 21.34], [0.585, 5.87, 15.664], [1.596, 9.24, 22.927], [7.806, 4.64, 15.309], [9.654, 3.995, 19.488], [1.596, 5.742, 22.928], [4.182, 7.493, 21.827], [2.147, 5.805, 14.536], [8.691, 9.249, 17.46], [1.596, 2.242, 22.926], [0.3, 0.496, 23.299], [4.486, 0.554, 19.737], [9.433, 3.993, 21.826], [9.432, 7.494, 21.826], [0.299, 7.497, 23.302], [0.345, 2.246, 21.342], [7.499, 7.51, 15.944], [7.373, 2.41, 18.464], [7.006, 9.454, 16.029], [8.382, 7.32, 18.005], [3.068, 9.242, 21.538], [1.823, 2.106, 17.933], [2.92, 7.36, 17.407], [7.991, 0.491, 23.348], [9.609, 0.758, 19.667], [8.449, 0.698, 18.071], [4.626, 3.963, 19.611], [2.74, 7.49, 23.35], [3.067, 2.244, 21.537], [6.616, 7.742, 18.867], [8.318, 9.243, 21.538], [3.043, 3.862, 17.888], [2.742, 3.992, 23.351], [9.758, 5.883, 17.389], [9.431, 0.494, 21.825], [9.854, 2.075, 17.431], [5.541, 2.154, 19.155], [8.386, 1.958, 13.64], [4.181, 0.493, 21.825], [5.549, 0.497, 23.298], [0.347, 5.747, 21.343], [8.318, 2.244, 21.536], [5.549, 7.496, 23.301], [1.009, 2.035, 16.061], [0.346, 9.246, 21.342], [4.317, 5.64, 17.652], [4.565, 2.461, 17.488], [6.846, 5.742, 22.927], [5.596, 9.246, 21.343], [4.32, 7.403, 19.723], [7.09, 5.425, 17.939], [7.992, 3.992, 23.35], [0.388, 2.44, 19.312], [1.564, 6.664, 12.52], [1.77, 5.363, 17.312], [1.776, 4.066, 19.499], [1.757, 7.31, 19.006], [3.256, 4.159, 13.859], [3.218, 8.595, 13.693], [5.938, 7.631, 13.706], [9.042, 4.086, 13.643], [8.1, 7.454, 13.63], [5.004, 3.902, 14.947], [1.354, 7.844, 16.131], [1.492, 9.432, 14.698], [9.468, 7.177, 19.646], [8.595, 3.983, 17.205], [9.945, 6.367, 14.068], [3.672, 1.875, 13.39], [4.33, 1.589, 15.466], [5.893, 5.624, 15.807], [8.208, 9.641, 14.296], [10.44, 3.814, 15.454]]}, "notes_on_the_results": {"known_limit": "Where our DFT code holds a lanthanide's 4f shell in the core, it uses pslibrary's PAW files with an added f projector. That projector was set by agreement with VASP, so a repeat in VASP isn't wholly independent. "}, "run_times": ["melt and quench of 2 cells with the learned potential PET-MAD, 64 runs (164 atoms): 2,358 to 5,002 s each on 4 vCPUs (AMD EPYC, Intel Xeon).", "r²SCAN relaxation in our DFT code, 128 runs (164 atoms): 153 to 1,364 s each on 16 vCPUs (AMD EPYC, Intel Xeon).", "HSE06 single point in our DFT code, 4 runs (164 atoms): 832 to 1,126 s each on 16 vCPUs (AMD EPYC, Intel Xeon)."]}